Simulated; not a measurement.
{"formula": "CdS", "space_group": "F-43m", "property": "a dopant's or impurity's charge states, levels and formation energy", "of": {"defect": "Ba on Cd's site"}, "series": ["Guests on Cd's site in CdS (F-43m)", "Ba on Cd's site in different crystals"], "results": {"r²SCAN": {"method": {"name": "r²SCAN supercell at one k-point, searched from several starting structures in PBEsol, corrected for its size, and set against HSE06's band edges, with the energies of the states that are stable or nearly so from a larger supercell of 128 atoms", "program": "VASP 6.6.1 for the supercells and the alignment of the band edges, and our DFT code for the host's permittivities, gap in HSE06 and competing phases, with our own scripts for the search, the relaxations and the size correction", "known_error": "As it's run here, against 16 measured levels of s and p elements on a site (12 in Si or Ge), this method was 0.09 eV off on average, or 7% of the gap (34% at worst), where guessing mid-gap is 31% off. That passed our mark. It gave no value for 2 more. The tests of the method as it's run here weren't blind: the calculation, and our rules for which values count, were refined after results on those cases had been seen, though nothing was fitted to them. Localised holes have come out as much as 0.8 eV too deep, which for Zn in Ga₂O₃ was 108% of the measured depth. Formation energies were checked only for 8 interstitial 3d metals in Si, and were 0.43 eV (16%) from measured ones on average, and mostly too low.", "formation_energies": "They are VASP's, all lowered by 0.01 eV, which is our DFT code's difference from it on single points at a charge of 0, each with its own elements. That is because VASP's PAW files here are lighter."}, "values": {"host_band_gap_in_HSE06_eV": 2.11, "stable_charges": [1, 0], "transition_levels": [{"charges": "+1/0", "rests_on": "the carrier's orbital in the distorted cell without it, which avoids self-interaction", "above_valence_band_eV": 0.11, "below_conduction_band_eV": 2.0}], "formation_energy_with_fermi_level_at_valence_band_top_eV": {"+2": 1.21, "+1": 1.19, "0": 1.3}, "formation_energy_with_fermi_level_in_mid_gap_eV": 1.3, "growth_for_these_energies": {"favours_the_defect": "most", "chemical_potentials_from_elements_at_0_K_eV": {"Ba": -3.3, "Cd": 0.0}, "in_equilibrium_with": ["solid Ba₂CdS₃ from the Materials Project"]}, "unpaired_electrons": {"+1": 1, "0": 0}}, "bader_charges": {"method": "Bader's partition of r²SCAN's density in our DFT code, on VASP's structures and spins, in units of e. They are usually much smaller than formal charges.", "by_the_cell's_charge": {"0": {"guest": 1.45, "atom_that_it_replaces": 0.94, "nearest_neighbours": [{"element": "S", "count": 4, "mean_charge": -1.05, "in_the_perfect_crystal": -0.94}]}}}, "second_code": {"method": "Our DFT code repeated the stable states in r²SCAN as single points on VASP's structures and spins, with its own PAW files and its own energies of the elements. It then searched each for a lower electronic state, with the spin free and the atoms held. The structures, the band edges, any change in a larger supercell and any hydrogen-like estimate are taken from the first calculation, so those aren't checked. For a localised carrier only the closed shell at its structure was repeated, since its energy is taken from that.", "levels_above_valence_band": {"(+1/0)": {"VASP_eV": 0.11, "dft_eV": 0.08, "difference_as_percent_of_the_gap": -1.5}}, "formation_energy_from_the_elements_in_mid_gap": {"VASP_eV": -1.99, "dft_eV": -2.0, "difference_as_percent": -0.6}, "search_by_charge": {"0": "It found no state more than 0.05 eV lower."}}}, "HSE06": {"method": {"name": "HSE06 supercell at one k-point, with the atoms relaxed from where r²SCAN left them after a search in PBEsol, and corrected for its size, with r²SCAN's changes of energy in a larger supercell of 128 atoms", "program": "Our DFT code, after the semilocal runs in VASP 6.6.1, with our own scripts for the search, the relaxations and the size correction", "known_error": "As it's run here, against 18 measured levels of s and p elements on a site (13 in Si or Ge), this method was 0.08 eV off on average, or 9% of the gap (36% at worst), and mostly too high, where guessing mid-gap is 32% off. That passed our mark. The tests of the method as it's run here weren't blind: the calculation, and our rules for which values count, were refined after results on those cases had been seen, though nothing was fitted to them. It usually binds a localised hole less deeply than the study in r²SCAN does."}, "values": {"host_band_gap_eV": 2.11, "stable_charges": [2, 0], "transition_levels": [{"charges": "+2/0", "above_valence_band_eV": 0.06, "below_conduction_band_eV": 2.04}]}}, "DD-RSH-CAM": {"method": {"name": "DD-RSH-CAM supercell at one k-point, with the atoms relaxed from where r²SCAN left them after a search in PBEsol, and corrected for its size, with r²SCAN's changes of energy in a larger supercell of 128 atoms", "program": "Our DFT code, after the semilocal runs in VASP 6.6.1, with our own scripts for the search, the relaxations and the size correction", "known_error": "As it's run here, against 16 measured levels of s and p elements on a site (13 in Si or Ge), this method was 0.10 eV off on average, or 10% of the gap (42% at worst), and mostly too high, where guessing mid-gap is 31% off. That passed our mark. It gave no value for 2 more. The tests of the method as it's run here weren't blind: the calculation, and our rules for which values count, were refined after results on those cases had been seen, though nothing was fitted to them. Localised holes have come out over 1 eV too deep, which for Li in MgO is over 150% of the measured depth."}, "values": {"host_band_gap_eV": 2.68, "stable_charges": [2, 0], "transition_levels": [{"charges": "+2/0", "above_valence_band_eV": 0.38, "below_conduction_band_eV": 2.3}]}}}, "agreement": "The functionals r²SCAN, HSE06 and DD-RSH-CAM agree that this defect can turn positive (a donor level), but not on its charges: in r²SCAN it is stable at a charge of +1 and 0; in HSE06 and DD-RSH-CAM at +2 and 0. A level counts here however deep it is, and needn't dope the crystal. The one level that can be compared is (+2/0): HSE06 and DD-RSH-CAM put it 3% and 14% of the way up their gaps, and differ by 11% of the gap. These results aren't independent: the hybrids start from r²SCAN's structures and spins, or from each other's, and try no other charge, and r²SCAN takes HSE06's band edges.", "formation_energy_from_the_elements_in_mid_gap": {"about": "The guest comes from its element at 0 K, and any atom that it replaces returns to its own, so no compound limits their chemical potentials. The Fermi level is in the middle of HSE06's gap, and each method has its own lowest charge there. The elements have r²SCAN's structures and magnetic orders in each method, but for weak moments and moves worth under 0.05 eV, and any change that r²SCAN found in a larger supercell is added in each. Unless it's noted otherwise, the r²SCAN and rev-vdW-DF2 values are VASP's, shifted by our DFT code's difference from it on single points in r²SCAN. The HSE06 value comes from the same code and supercells as its levels, with no dispersion forces. The rev-vdW-DF2 value comes from single points in VASP on r²SCAN's structures and spins, at each charge within 0.5 eV of the lowest in r²SCAN. HSE06's and rev-vdW-DF2's formation energies haven't been checked against measurements.", "r²SCAN": {"program": "VASP, shifted towards our DFT code", "charge": 0, "energy_eV": -2.0}, "HSE06": {"program": "our DFT code", "charge": 0, "energy_eV": -1.92, "by_charge_with_fermi_level_at_valence_band_top_eV": {"+2": -2.05, "0": -1.92}}, "rev-vdW-DF2": {"program": "VASP, shifted towards our DFT code", "charge": 0, "energy_eV": -1.97}, "agreement": {"on_the_sign": "they agree", "spread_eV": 0.08, "spread_as_percent_of_the_mean_size": 4}}, "explaining_quantities": {"about": "These are for the first supercell, and the charges that came out stable, except those whose energy is only an estimate. Each functional relaxes from the last one's structure, and stops once it's predicted to gain under 8 meV more (16 in r²SCAN, after its first step), so distances may be a few hundredths of an Å off its own minimum, or still the last one's. One k-point can split bonds that should be equal, by as much as 6% for a soft centre in a narrow gap, and so a splitting of that size doesn't show a real distortion. A guest's move off its site may be false too. Orbitals are Kohn–Sham ones at the supercell's one k-point, which misses the band edges, and count from that functional's own valence-band top with no correction for the cell's charge, so they aren't transition levels. The nearest atoms needn't all be bonded.", "host_band_edges_on_r²SCAN's_structure_with_the_mean_potentials_aligned": {"r²SCAN": {"valence_band_top_eV": 0.0, "conduction_band_bottom_eV": 1.53}, "HSE06": {"valence_band_top_eV": -0.39, "conduction_band_bottom_eV": 1.72}}, "host_static_permittivity_in_r²SCAN_principal_values": [9.1, 9.1, 9.1], "r²SCAN": {"moments_and_shares": "within VASP's atomic spheres", "nearest_atoms_of_the_replaced_atom_Å": {"S": [2.54, 2.54, 2.55, 2.55]}, "by_charge": {"+1": {"nearest_atoms_Å": {"S": [2.93, 2.94, 3.03, 3.03, 3.63, 3.64]}, "guest_off_its_site_Å": 1.05, "largest_move_of_a_host_atom_Å": 0.83, "percent_of_the_trapped_carrier_on_the_guest": 5}, "0": {"no_atom_moved_in_this_functional": true, "nearest_atoms_Å": {"S": [2.89, 2.89, 2.91, 2.92]}, "guest_off_its_site_Å": 0.08, "largest_move_of_a_host_atom_Å": 0.39, "the_cell's_moment_μB": 0, "highest_filled_orbital": {"eV": -0.07, "percent_on_the_guest": 1}, "lowest_empty_orbital": {"eV": 2.44, "percent_on_the_guest": 0}}}}, "HSE06": {"moments_and_shares": "Hirshfeld's and Voronoi's, in our DFT code", "nearest_atoms_of_the_replaced_atom_Å": {"S": [2.54, 2.54, 2.55, 2.55]}, "by_charge": {"+2": {"nearest_atoms_Å": {"S": [2.88, 2.88, 2.99, 3.2, 3.5, 3.5], "Cd": [3.47, 3.47]}, "guest_off_its_site_Å": 1.47, "largest_move_of_a_host_atom_Å": 1.31, "the_cell's_moment_μB": 0, "highest_filled_orbital": {"eV": -0.04, "percent_on_the_guest": 2}, "lowest_empty_orbital": {"eV": 2.7, "percent_on_the_guest": 1}}, "0": {"no_atom_moved_in_this_functional": true, "nearest_atoms_Å": {"S": [2.89, 2.89, 2.91, 2.92]}, "guest_off_its_site_Å": 0.08, "largest_move_of_a_host_atom_Å": 0.39, "the_cell's_moment_μB": 0, "highest_filled_orbital": {"eV": -0.11, "percent_on_the_guest": 2}, "lowest_empty_orbital": {"eV": 3.04, "percent_on_the_guest": 1}}}}, "DD-RSH-CAM": {"moments_and_shares": "Hirshfeld's and Voronoi's, in our DFT code", "nearest_atoms_of_the_replaced_atom_Å": {"S": [2.54, 2.54, 2.55, 2.55]}, "by_charge": {"+2": {"nearest_atoms_Å": {"S": [2.9, 2.9, 2.95, 3.18, 3.48, 3.49, 3.61], "Cd": [3.49, 3.49, 3.59]}, "guest_off_its_site_Å": 1.47, "largest_move_of_a_host_atom_Å": 1.31, "the_cell's_moment_μB": 0, "highest_filled_orbital": {"eV": -0.06, "percent_on_the_guest": 3}, "lowest_empty_orbital": {"eV": 3.23, "percent_on_the_guest": 1}}, "0": {"nearest_atoms_Å": {"S": [2.88, 2.88, 2.88, 2.88]}, "guest_off_its_site_Å": 0.07, "largest_move_of_a_host_atom_Å": 0.38, "the_cell's_moment_μB": 0, "highest_filled_orbital": {"eV": -0.13, "percent_on_the_guest": 2}, "lowest_empty_orbital": {"eV": 3.66, "percent_on_the_guest": 1}}}}}, "structure": {"host": {"relaxed_in": "r²SCAN", "relaxed_by": "our DFT code", "cell": {"a": 5.878}, "sites": [["Cd", "4a", 0, 0, 0], ["S", "4c", 0.25, 0.25, 0.25]], "starting_structure": "a measured one from the Crystallography Open Database"}, "defect_in_r²SCAN": {"supercell_vectors_Å": [[-8.816, 0.0, 8.816], [0.0, 8.816, 8.816], [-8.816, 8.816, 0.0]], "the_16_nearest_atoms_from_the_guest_by_charge_Å": {"+1": [["S", 2.01, -0.69, -2.02], ["S", -2.03, -0.68, 2.02], ["S", 1.35, 2.33, 1.38], ["S", -1.39, 2.33, -1.36], ["S", 1.37, -3.06, 1.39], ["S", -1.41, -3.06, -1.39], ["Cd", 3.2, -1.97, -0.1], ["Cd", -0.12, -1.97, 3.22], ["Cd", 0.08, -1.97, -3.22], ["Cd", -3.24, -1.96, 0.1], ["Cd", 2.89, 1.06, 2.92], ["Cd", -2.93, 1.06, -2.9], ["Cd", 3.06, 1.36, -3.08], ["Cd", -3.11, 1.34, 3.09], ["S", 4.41, -0.39, 1.43], ["S", 1.4, -0.38, 4.44]], "0": [["S", -1.7, -1.62, 1.68], ["S", 1.69, -1.61, -1.71], ["S", 1.65, 1.75, 1.64], ["S", -1.65, 1.74, -1.66], ["Cd", 0.01, -2.92, 2.98], ["Cd", 3.0, -2.91, -0.01], ["Cd", -3.0, -2.91, -0.02], ["Cd", -0.01, -2.91, -3.01], ["Cd", 2.98, 0.08, 2.97], ["Cd", -2.99, 0.09, 2.98], ["Cd", -2.98, 0.08, -3.0], ["Cd", 2.99, 0.1, -3.01], ["Cd", -0.02, 3.07, 2.96], ["Cd", 2.98, 3.07, -0.04], ["Cd", -2.98, 3.07, 0.0], ["Cd", 0.01, 3.06, -2.99]]}}}, "notes": {"on all the methods": ["Charges from +2 to −2 were calculated, in a supercell of 54 atoms whose images lie 12.5 Å apart. There, at one mean-value k-point, away from Γ, VASP relaxed 35 defect structures with PBEsol, and then, with r²SCAN, the best at each charge that the defect held. A relaxation stops, often at its first step in the second functional, once it is predicted to gain under 4 meV more in the first or 8 meV in the second (16 after its first step), and that gain is counted. One that runs out of steps may have up to 50 meV left. The size correction (after Kumagai and Oba) uses a static permittivity of 9.1. Of the structures in PBEsol, 16 began from random distortions, at charges of +2 and 0, and twelve of these came to no usable end. Where PBEsol left other forms near the best there, the lowest few were relaxed in r²SCAN too. Last, one in PBEsol began from the best structure of a nearby charge. That stage found no clearly lower state that is counted. Since the first supercell's size can decide between close structures, one more of them, at a charge of 0, was relaxed in r²SCAN in a larger one too. No clearly lower state came of that.", "An electron that might trap itself beside it wasn't sought.", "Only the nearest neighbours are listed, so longer bonds may be left out.", "Every value leaves out spin–orbit coupling, which in r²SCAN narrows the host's gap by 0.02 eV (1%).", "The host was relaxed with its symmetry kept. On a coarser k-mesh that both codes took, VASP's gap with the supercell's PAW files differs from our DFT code's in HSE06 by −0.006 eV (−0.3%), and in DD-RSH-CAM by +0.008 eV (+0.3%).", "DD-RSH-CAM's share of exact exchange comes from the electronic permittivity in r²SCAN, and wasn't made self-consistent. Fitted to the screening in the random-phase approximation on r²SCAN's bands, its inverse range is 1.23 Å⁻¹.", "The search can still miss a lower structure. In 91 settled defects of a random sample, twelve further random starting structures at each charge that they held lowered the least energy at some Fermi level by over 0.1 eV in 11, in r²SCAN's first supercell. The median of those falls was 0.4 eV (17% of the gap), and the largest 1.9 eV. Counting unstable charges too, 27 of 424 states fell by over 0.1 eV. This record's values include no such further random structures.", "To scale any error here, 0.1 eV is 4.7% of this crystal's gap in HSE06. The tests and other runs of ours that the methods' notes cite mostly used earlier builds of the programs."], "on r²SCAN": ["Aligned by the mean electrostatic potential, HSE06's valence-band top lies 0.39 eV below r²SCAN's, and its conduction-band bottom 0.19 eV above r²SCAN's, whose gap is 1.53 eV with the supercell's settings. Unless it is said below, a deep level stays put while those edges move, so its depth changes by that edge's shift.", "With r²SCAN, VASP also relaxed the states that are stable or nearly so in a larger supercell, of 128 atoms whose images lie 16.6 Å apart, and corrected them likewise. That changed their energies by −0.07 eV at +2, +0.28 eV at +1 with the hole trapped, +0.14 eV at +1 with the hole trapped in another way and −0.15 eV at 0. The results include those changes, while the structures are the first cell's. Any other charge takes the change of the nearest one that was repeated without a trapped carrier. Counting from the valence-band top, the first cell alone gave (+1/0) at 0.55 eV. A still larger cell might move (+1/0) and the formation energy by up to as much again, either way.", "At the level (+1/0) the hole is localised on a pair of S that were 3.84 Å apart. Its energy is taken from the orbital that it empties, in the distorted cell with that orbital filled, since r²SCAN would spread it out, and moves with the valence-band top from r²SCAN to HSE06.", "At a charge of 0, it has 4 S at 2.89 to 2.92 Å, where Cd had 4 S at 2.55 Å. At a charge of +1 the defect has the localised hole. It is shared by two S, which close from 3.84 to 3.36 Å and hold 29% of its orbital each. Farther out, one Ba at 6.38 Å moves most, by 0.97 Å.", "At a charge of +2 it or the atoms near it can rearrange, but the best such structure that was found misses being stable by 0.02 eV where it comes nearest: it has 6 S at 2.91 to 3.47 Å and 2 Cd at 3.51 Å, where Cd had 4 S at 2.55 Å, and lies 1.5 Å off the site, and 2 S atoms have moved 1.1 to 1.3 Å off their sites, and two S have formed a bond of 2.10 Å.", "These further numbers aren't settled. The distortion that traps the hole costs 0.59 eV, so that its light would peak at 1.40 eV.", "The supercell's shape and volume were held, and the strain around this Ba reaches its images, so the formation energies may be too high or too low.", "At a charge of +1 the hole is no deeper than so loose a carrier can come out too deep, so it may not be localised at all. In GaN, two holes that spread as far over their neighbours as this one still came out about 0.2 eV too deep, or 6% of its gap, in the larger supercell. The level (+1/0) lies so near the valence-band top that the charge +1 may not be stable.", "The chemical potentials rest on energies at 0 K in r²SCAN, by our DFT code, of the elements, the host and any competing phases, each relaxed within its symmetry and searched for lower magnetic states in small cells. Those phases were picked from lists of known and predicted crystals by earlier calculations and learned potentials' estimates, so one may have been missed. Unmeasured cells that seem to be only the host with a little of the guest weren't counted.", "The formation energy depends only on the difference between the two chemical potentials, and other pairs may give the same."], "on HSE06": ["Our DFT code then relaxed the perfect cell and three of the defect's structures in HSE06, on the same lattice. The perfect cell's atoms hardly moved. The valence-band top is the perfect cell's highest level, moved by HSE06's step from its k-point to the true top, and the gap of 2.1 eV is HSE06's by our DFT code.", "At each structure's end our DFT code searched for a lower electronic state, with the net spin free. The atoms were held in that search, so it can miss a state that is lower only once they have moved. For the states that count it found none more than 0.03 eV lower.", "With r²SCAN, VASP also relaxed the states that are stable or nearly so in a larger supercell, of 128 atoms whose images lie 16.6 Å apart, and corrected them likewise. That changed their energies by −0.07 eV at +2, +0.28 eV at +1 and −0.15 eV at 0. HSE06 wasn't run in that cell, and its energies at those charges are given the same changes. A still larger cell might move a level by up to as much again, either way. Any other charge takes the change of the nearest one that was repeated without a trapped carrier. Where its own hole is spread and not trapped, that state takes the change of the one without it.", "As the Fermi level rises through the gap, the defect's charge goes from +2 to 0. (+2/0) lies 0.06 eV above the valence-band top and 2.04 eV below the conduction-band bottom. It takes more than one electron at once (negative U), and there the charge +1 lies 0.41 eV higher. No negative state was found to be stable in the gap.", "Counting from the valence-band top, the study from r²SCAN's energies, in the same gap, has (+1/0) at 0.11 eV. That study's energy at a charge of +1 isn't plain r²SCAN's, whose self-interaction tends to spread a carrier. The trapped hole's energy is taken from its orbital, as calculated in the same structure without that carrier.", "At a charge of 0, it has 4 S at 2.89 to 2.92 Å, where Cd had 4 S at 2.55 Å. At a charge of +2, it has 6 S at 2.88 to 3.50 Å and 2 Cd at 3.47 Å, where Cd had 4 S at 2.55 Å, and lies 1.5 Å off the site, and 2 S atoms have moved 1.1 to 1.3 Å off their sites, and two S have formed a bond of 2.09 Å.", "The defect's own relaxation in HSE06 gained 0.01 eV at +2, 0.02 eV at +1 and 0.00 eV at 0.", "The following capture's numbers are only for information, and aren't settled, since one of its two states isn't counted as stable. At a charge of +2 the defect can capture an electron from the conduction-band bottom, which frees 1.63 eV. The atoms then move, by 22.8 amu^½ Å in mass-weighted distance, and give 2.14 eV to phonons, which is more than that, so it gives off no light. Of that relaxation, 0.13 eV is the correction for the cell's size, mostly for the ions' polarisation beyond it. The motion and its forces are only those within the cell. Any error in HSE06's gap passes into these energies. So this capture's relaxation may include a step from one well to another, which one pair of parabolas doesn't describe, and no phonon energy, Huang–Rhys factor, barrier or width is given. This capture is at the level (+2/+1), 0.48 eV above the valence-band top and 1.63 eV below the conduction-band bottom. That isn't among the levels above, since the state at a charge of +1 misses being stable by 0.41 eV where it comes nearest. In that state, with one unpaired electron and 84% of the atoms' spin on three S, it has 4 S at 2.94 to 3.02 Å, where Cd had 4 S at 2.55 Å, and lies 1.0 Å off the site, and 2 S atoms have moved 0.8 Å away from the defect's site.", "That near the valence-band top, and at so high a charge, (+2/0) may not lie in the gap at all, given the error of the correction for the cell's size.", "This Ba has no valence electron left to give once the defect's charge is 0, so at +2 the further holes are on the host's atoms."], "on DD-RSH-CAM": ["Our DFT code then relaxed the perfect cell and three of the defect's structures in DD-RSH-CAM, on the same lattice. The perfect cell's atoms hardly moved. The valence-band top is the perfect cell's highest level, moved by DD-RSH-CAM's step from its k-point to the true top, and the gap of 2.7 eV is DD-RSH-CAM's by our DFT code. DD-RSH-CAM's share of exact exchange falls from 100% at short range to 18% at long range, which is the inverse of the crystal's electronic permittivity, and is half way between at 0.4 Å.", "At each structure's end our DFT code searched for a lower electronic state, with the net spin free. The atoms were held in that search, so it can miss a state that is lower only once they have moved. For the states that count it found none more than 0.03 eV lower.", "With r²SCAN, VASP also relaxed the states that are stable or nearly so in a larger supercell, of 128 atoms whose images lie 16.6 Å apart, and corrected them likewise. That changed their energies by −0.07 eV at +2, +0.28 eV at +1 and −0.15 eV at 0. DD-RSH-CAM wasn't run in that cell, and its energies at those charges are given the same changes. A still larger cell might move a level by up to as much again, either way. Any other charge takes the change of the nearest one that was repeated without a trapped carrier. Where its own hole is spread and not trapped, that state takes the change of the one without it.", "As the Fermi level rises through the gap, the defect's charge goes from +2 to 0. (+2/0) lies 0.38 eV above the valence-band top and 2.30 eV below the conduction-band bottom. It takes more than one electron at once (negative U), and there the charge +1 lies 0.39 eV higher. No negative state was found to be stable in the gap.", "Counting from the valence-band top, the study from r²SCAN's energies, in HSE06's gap of 2.1 eV, has (+1/0) at 0.11 eV. That puts (+1/0) 2.00 eV below HSE06's conduction-band bottom. That study's energy at a charge of +1 isn't plain r²SCAN's, whose self-interaction tends to spread a carrier. The trapped hole's energy is taken from its orbital, as calculated in the same structure without that carrier.", "At a charge of 0, it has 4 S at 2.88 Å, where Cd had 4 S at 2.55 Å. At a charge of +2, it has 6 S at 2.90 to 3.49 Å and 2 Cd at 3.49 Å, where Cd had 4 S at 2.55 Å, and lies 1.5 Å off the site, and 2 S atoms have moved 1.1 to 1.3 Å off their sites, and two S have formed a bond of 2.08 Å.", "The defect's own relaxation in DD-RSH-CAM gained 0.02 eV at +2, 0.01 eV at +1 and 0.00 eV at 0.", "The following capture's numbers are only for information, and aren't settled, since one of its two states isn't counted as stable. At a charge of +2 the defect can capture an electron from the conduction-band bottom, which frees 1.91 eV. Its luminescence isn't settled, since a carrier has a wide orbital, which in so small a cell gains too much by exchange with itself, so these numbers are only for information. The atoms then move, by 22.8 amu^½ Å in mass-weighted distance, and give 2.16 eV to phonons, which is more than that, so it gives off no light. Of that relaxation, 0.17 eV is the correction for the cell's size, mostly for the ions' polarisation beyond it. The motion and its forces are only those within the cell. Any error in DD-RSH-CAM's gap passes into these energies. So this capture's relaxation may include a step from one well to another, which one pair of parabolas doesn't describe, and no phonon energy, Huang–Rhys factor, barrier or width is given. This capture is at the level (+2/+1), 0.77 eV above the valence-band top and 1.91 eV below the conduction-band bottom. That isn't among the levels above, since the state at a charge of +1 misses being stable by 0.39 eV where it comes nearest. In that state, with one unpaired electron and 87% of the atoms' spin on three S, it has 4 S at 2.94 to 3.00 Å, where Cd had 4 S at 2.55 Å, and lies 1.0 Å off the site, and 2 S atoms have moved 0.8 Å away from the defect's site.", "This Ba has no valence electron left to give once the defect's charge is 0, so at +2 the further holes are on the host's atoms."]}, "run_times": ["HSE06 single point, with a search for lower states, in our DFT code, 2 runs (54 atoms): 143 to 292 s each on 8 vCPUs (AMD EPYC).", "HSE06 relaxation, with a search for lower states, in our DFT code, 5 runs (54 atoms): 67 to 638 s each on 8 vCPUs (AMD EPYC, Intel Xeon).", "HSE06 band edges of the host in our DFT code (2 atoms): 5 s on 16 vCPUs (AMD EPYC).", "DD-RSH-CAM single point, with a search for lower states, in our DFT code, 2 runs (54 atoms): 201 to 419 s each on 8 vCPUs (AMD EPYC).", "DD-RSH-CAM relaxation, with a search for lower states, in our DFT code, 5 runs (54 atoms): 152 to 714 s each on 8 vCPUs (AMD EPYC).", "DD-RSH-CAM band edges of the host in our DFT code (2 atoms): 7 s on 16 vCPUs (AMD EPYC).", "HSE06 single point of a reference in our DFT code, 2 runs (1 to 2 atoms): 9 to 17 s each on 8 vCPUs (AMD EPYC).", "r²SCAN single point, with a search for lower states, in our DFT code, 3 runs (54 atoms): 33 to 62 s each on 8 vCPUs (AMD EPYC, Intel Xeon).", "r²SCAN single point of a reference in our DFT code, 2 runs (1 to 2 atoms): 5 to 6 s each on 8 vCPUs (AMD EPYC, Intel Xeon)."]}